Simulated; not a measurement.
{"formula": "Ca2Pd2In", "space_group": "C2/c", "property": "Bader charges", "method": {"name": "r²SCAN, with Bader's analysis of the density", "program": "our DFT code", "known_error": "In our tests on over 100 crystals, our DFT code's and VASP's mean charges of an element differed by 0.01 e in the median, and by about 0.3 e at most, in perchlorates, where our DFT code's match a calculation with all the electrons."}, "notes": ["A Bader charge is not an oxidation state: in a salt it's usually smaller, and in an alloy it also counts how the atoms share the space.", "Our own script averages the atoms' charges, and gives any maximum of the density on a bond between two like atoms of a non-metal or metalloid to those atoms.", "Electrons between the atoms, as in an electride, count as an atom's unless the density has a maximum there."], "values": {"mean_charges_e": {"Ca": 1.37, "Pd": -1.2, "In": -0.34}, "mean_basin_volumes_Å3": {"Ca": 14.8, "Pd": 28.2, "In": 28.8}}, "structure": {"cell": {"a": 10.148, "b": 5.73, "c": 8.157, "beta": 104.75}, "sites": [["Ca", "8f", 0.1489, 0.1472, 0.1494], ["Pd", "8f", 0.1338, 0.362, 0.5028], ["In", "4e", 0, 0.6519, 0.25]], "relaxed_in": "r²SCAN", "starting_structure": "a calculated one from the Materials Project"}, "ground_state": {"method": "r²SCAN", "program": "our DFT code", "energy_above_hull_meV_per_atom": 0, "magnetic_order": "none"}, "run_times": {"this_property": ["Our DFT code, r²SCAN single point with Bader charges (10 atoms, 405 k-points): 8 s on 16 vCPUs (AMD EPYC)."]}}